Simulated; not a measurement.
{"formula": "Sr3Zn2Bi4", "space_group": "C2/m", "property": "orbital make-up of the electronic states", "method": {"name": "r²SCAN+rVV10, with Löwdin's projections of the states", "program": "our DFT code", "known_error": "In our tests on 61 crystals, our DFT code and VASP agreed within 0.05 eV on a centre and 1 point on a share nine times in ten, but another choice of orbitals often changes a share by 10 to 60% of itself, and typically moves a centre by 0.1 eV, or by 0.3 for an early metal's d and 0.7 for a metal's p."}, "notes": ["Our DFT code projects the states on free atoms' orbitals, made orthogonal by Löwdin's method, and our own script averages over energy, so counts and shares are approximate.", "A shell's centre is the mean energy of the middle 80% of its filled states, over all its element's atoms, and its marks are the means around their 10% and 90% points. Its count includes its share of the bonds, so a formally empty shell has one too.", "In our tests against measurement (in arXiv:1505.05245 and arXiv:2007.11150), r²SCAN put the d states of Zn and Cd 1.6 to 3.2 eV too high.", "Energies are from the Fermi level, and states are counted down to −17 eV. A shell may have gaps between its marks, so its centre is a mean and needn't be a level. Weight in a distant band can pull a mark far out, and the centre too.", "Densities of states are of both spins, and are converged to about 5%, except beside narrow peaks and in dips. Those at the Fermi level are averaged over about 0.1 eV, so beside a steep edge they take in its tail.", "The rest of the states lies in shells that aren't named, such as most elements' outer s, or in no orbital, as between the atoms. Most metals' empty p shells aren't projected on, so their neighbours' counts and shares take in part of that weight.", "The empty d shell of Sr is projected on for the shares, and not for the counts.", "The d shell of Sr is wide enough to take in part of the neighbours' states, so its weight at the Fermi level can be too high.", "These states are calculated without spin–orbit coupling, which would split Bi 6p."], "values": {"filled_shells": {"Zn 3d": {"electrons_per_atom": 10.0, "centre_eV": -7.5, "lower_mark_eV": -7.6, "upper_mark_eV": -7.4}, "Bi 6s": {"electrons_per_atom": 1.9, "centre_eV": -10.87, "lower_mark_eV": -11.5, "upper_mark_eV": -7.9}, "Bi 6p": {"electrons_per_atom": 4.4, "centre_eV": -2.17, "lower_mark_eV": -4.5, "upper_mark_eV": -0.6}}, "states_at_the_fermi_level_per_eV_per_atom": 0.45, "mean_states_per_eV_per_atom_in_ranges_from_the_fermi_level": {"−1.5 to 0 eV": 0.52, "−0.3 to 0 eV": 0.42, "0 to 0.3 eV": 0.35, "0 to 1.5 eV": 0.28}, "shares_at_the_fermi_level_percent": {"Bi 6p": 67, "Sr 4d": 19, "Bi 6s": 3, "the rest": 10}, "states_at_the_fermi_level_per_eV_per_atom_of_its_element": {"Sr 4d": 0.25, "Zn 3d": 0.009, "Bi 6s": 0.032, "Bi 6p": 0.68}}, "structure": {"cell": {"a": 13.69, "b": 4.574, "c": 9.971, "beta": 115.48}, "sites": [["Sr", "2a", 0, 0, 0], ["Sr", "4i", 0.3704, 0, 0.307], ["Zn", "4i", 0.3072, 0, 0.6413], ["Bi", "4i", 0.0886, 0, 0.3953], ["Bi", "4i", 0.3005, 0, 0.9142]], "relaxed_in": "r²SCAN+rVV10", "starting_structure": "a calculated one from the Alexandria database"}, "ground_state": {"method": "r²SCAN+rVV10", "program": "our DFT code", "energy_above_hull_meV_per_atom": 94, "magnetic_order": "none"}, "notes_on_the_results": {"notes": ["Within 1.5 eV of the Fermi level the density of states, per eV and atom and averaged over about 0.1 eV, is highest (0.81) at −1.20 eV. Within 1.5 eV of the Fermi level it is lowest (0.14) at +1.00 eV.", "The remaining notes are on the crystal's structure and ground state.", "Another structure of this formula, one from Alexandria in space group C2/m too but with its atoms arranged differently, lies 69 meV per atom below the crystal."]}, "run_times": {"this_property": ["Our DFT code, r²SCAN+rVV10 single point with density of states, 2 runs (9 atoms, 9×9×9 k-mesh, 16×16×16 k-mesh for the density of states): 99 s to 3.1 min each on 16 vCPUs.", "Of these, the runs added for the analysis of the shells (methods run: r²SCAN+rVV10) used 26 vCPU-minutes.", "Of these, the runs added for the analysis of the Fermi level (methods run: r²SCAN+rVV10) used 50 vCPU-minutes.", "A calculation may also rest on runs that weren't added for it."]}}